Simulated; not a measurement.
{"formula": "PbEuTe2", "space_group": "P4/mmm", "property": "refractive index and optical absorption", "method": {"name": "r²SCAN+rVV10 by independent particles, moved to HSE06's gap, without excitons, local fields, phonons or spin–orbit coupling", "program": "dft", "known_error": "In our test on PbTe, whose gap spin–orbit coupling nearly closes, this method falsely made it a solar cell of 28% efficiency."}, "notes": ["Spin–orbit coupling, which is left out, may change the gap and this spectrum.", "The onsets share the error of HSE06's gap. In our tests on three rock-salt chalcogenides of divalent europium, HSE06's gap was 1 to 1.5 eV narrower than the measured one, and we have no test on its other compounds.", "The remaining notes are on the crystal's structure and ground state.", "r²SCAN can make the volume of a compound of divalent Eu 5% too small.", "r²SCAN puts europium's filled 4f states too high, so the real gap may be much wider than r²SCAN's.", "With spin–orbit coupling a gap in r²SCAN+rVV10 is usually too narrow, so it needn't be nearer the real one than the gap without.", "r²SCAN+rVV10 can choose the wrong magnetic order, or give one to a crystal that really has none."], "caution": "Some of these results are doubtful; see the notes after them.", "values": {"refractive_index_at_long_wavelengths": 3.39, "electronic_permittivity": 11.5, "refractive_index_at_589_nm": 3.27, "refractive_index_at_589_nm_by_polarisation": {"across c": 3.38, "along c": 3.07}, "birefringence_at_long_wavelengths": 0.091, "birefringence_at_589_nm": 0.313, "abbe_number": null, "onset_of_direct_absorption_at_1_per_μm_eV": 1.53, "onset_above_band_gap_eV": 0.21, "onset_of_direct_absorption_at_10_per_μm_eV": 1.69, "direct_absorption_at_589_nm_per_μm": 20, "efficiency_of_an_ideal_solar_cell_0.5_μm_thick_by_direct_absorption_percent": 26.8}, "structure": {"cell": {"a": 4.607, "c": 6.527}, "sites": [["Pb", "1a", 0, 0, 0], ["Eu", "1d", 0.5, 0.5, 0.5], ["Te", "1b", 0, 0, 0.5], ["Te", "1c", 0.5, 0.5, 0]], "relaxed_in": "r²SCAN+rVV10", "starting_structure": "a calculated one from the Materials Project"}, "ground_state": {"method": "r²SCAN+rVV10", "program": "dft", "energy_above_hull_meV_per_atom": 5, "magnetic_order": "antiferromagnetic"}, "notes_on_the_results": {"notes": ["Spin–orbit coupling takes much of r²SCAN+rVV10's gap, so this spectrum, which lacks it, may be far from the real one.", "Every transition is moved up by 1.12 eV, which makes the least direct gap 1.33 eV, as in HSE06. That is also its band gap.", "The transition across r²SCAN+rVV10's least direct gap is forbidden or nearly so: its Kane energy 2|p|²/m is under 0.01 eV. The first transition at that point whose mean Kane energy is 1 eV or more lies 1.37 eV higher.", "The polarisations' onsets lie close together: their spread, from where one reaches 1 per μm to where all do, is 0.04 eV.", "Up to 8 eV, the mean ε₂, smoothed by 0.1 eV, has peaks of 9.0 at 1.9 eV, 33 at 3.5 eV and 7.8 at 5.9 eV.", "Light of 589 nm lies above the direct gap, so the index there is the real part of a complex one, which we haven't tested and which can change fast with the wavelength. The mean index doesn't rise from 656 nm to 486, where it is 3.89 and 3.61, so it has no Abbe number.", "Sunlight (AM1.5G) offers 35.3 mA/cm² above the band gap of 1.33 eV, of which a film 500 nm thick on a mirror, with no reflection at its front, absorbs 28.4. With only the radiative loss of a perfect absorber with that gap, a film's efficiency would be 26.8%. That is as uncertain as the absorption near the edge.", "The shift exceeds the gap that it corrects, so the strength of the absorption near the edge is uncertain. Where that absorption is strong, the index is uncertain too, even at long wavelengths. In a magnet one shift for all transitions is crude, and those within an ion's own shell, which colour many such crystals, are missing. With Pb, spin–orbit coupling could lower the edge by anything from almost nothing to about 1.2 eV, and no value from this spectrum is corrected for that. If p, d or f levels of Pb and Te form a band edge, spin–orbit coupling mixes them, which can brighten a weak or forbidden transition, though not one that parity forbids. r²SCAN+rVV10 misplaces the f levels of Eu, so the transitions from or to them are unreliable.", "The order of its spins splits polarisations that the given structure makes alike, so the spread of the onsets is unsure, and the birefringence may owe something to that order."]}, "run_times": {"this_property": ["HSE06 single point with band energies (8 atoms, 45 k-points, bands at 6 k-points, spin-polarised): 37 s on 16 vCPUs (Intel Xeon).", "r²SCAN+rVV10 single point with independent-particle optics (8 atoms, 768 k-points, 192-point k-mesh for the optics, 135 bands, k·p interpolation between the k-points, spin-polarised): 3.0 min on 16 vCPUs (Intel Xeon).", "r²SCAN+rVV10 single point with independent-particle optics (8 atoms, 768 k-points, 1 k-point for the optics, 36 empty bands, spin-polarised): 1.7 min on 16 vCPUs (Intel Xeon).", "Together these used 85 vCPU-minutes."]}}